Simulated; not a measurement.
{"formula": "SrZrSb2", "space_group": "R3m", "property": "electric field gradients and quadrupole couplings", "method": {"name": "r²SCAN+rVV10", "program": "dft", "known_error": "In our tests on 74 crystals, 83 quadrupole couplings of various elements lay typically 10% from the measured ones, and within 25% four times in five, though small ones can be far off."}, "notes": ["The gradients are for atoms at rest. Vzz is the tensor's principal value of largest size. A coupling is the size of eQVzz/h, for the isotope's tabulated quadrupole moment Q (Stone, IAEA, INDC(NDS)-0833, 2021). A site's number counts its element's sites in the structure's order.", "Spin–orbit coupling is left out, which can move the gradients at and beside Sb. In our tests it moved some heavy elements' by next to nothing, and Bi's in Bi₂Se₃ by over half."], "caution": "Some of these results are doubtful; see the notes after them.", "values": {"sites": {"Sr": {"Vzz_1e21_V_per_m2": -4.4, "asymmetry": 0.0, "isotope": "87Sr", "quadrupole_coupling_size_MHz": 32.4, "highest_NQR_line_MHz": 5.41}, "Zr": {"Vzz_1e21_V_per_m2": -3.56, "asymmetry": 0.0, "isotope": "91Zr", "quadrupole_coupling_size_MHz": 15.1, "highest_NQR_line_MHz": 4.54}, "Sb1": {"Vzz_1e21_V_per_m2": -0.54, "asymmetry": 0.0, "Vzz_axis": "along c", "isotope": "121Sb", "quadrupole_coupling_size_MHz": 7.11, "highest_NQR_line_MHz": 2.13}, "Sb2": {"Vzz_1e21_V_per_m2": -2.3, "asymmetry": 0.0, "Vzz_axis": "along c", "isotope": "121Sb", "quadrupole_coupling_size_MHz": 30.2, "highest_NQR_line_MHz": 9.05}}}, "structure": {"cell": {"a": 4.256, "c": 23.2}, "sites": [["Sr", "3a", 0, 0, 0], ["Zr", "3a", 0, 0, 0.1704], ["Sb", "3a", 0, 0, 0.5729], ["Sb", "3a", 0, 0, 0.7646]], "relaxed_in": "r²SCAN+rVV10", "starting_structure": "a calculated one from the Alexandria database"}, "ground_state": {"method": "r²SCAN+rVV10", "program": "dft", "energy_above_hull_meV_per_atom": 58, "magnetic_order": "none"}, "notes_on_the_results": {"notes": ["At Sb1, a coarser mesh of k-points changes the gradient by 6%.", "By Löwdin's projections, Sb1's p orbital along the axis of Vzz holds 1.29 electrons, and the two across it 1.29 each on average; Sb2's p orbital along the axis of Vzz holds 1.31 electrons, and the two across it 1.28 each on average. These counts move charge from anions to cations, so they compare only between sites with like neighbours, and to about 0.03 electron. In our tests an imbalance of under 0.2 electron followed the gradient poorly.", "At Sr and Zr, a coarser mesh of k-points may change the gradient by up to a quarter, or by 0.04 × 10²¹ V/m² where it is small.", "The remaining notes are on the crystal's structure and ground state.", "The crystal lies 58 meV per atom above another structure of this formula, one from Alexandria in space group R-3m."]}, "run_times": {"this_property": ["r²SCAN+rVV10 single point with electric field gradients, 2 runs (4 atoms): 16 s (8,788 k-points) and 28 s (4,000 k-points) on 16 vCPUs.", "r²SCAN+rVV10 single point (4 atoms, 2,048 k-points): 61 s on 4 vCPUs (Intel Xeon).", "Together these used 16 vCPU-minutes."]}}